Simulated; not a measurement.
{"material": "amorphous Ge₁₅S₇₀Te₁₅", "nominal_atomic_percent": {"Ge": 15.0, "S": 70.0, "Te": 15.0}, "how_its_cells_were_made": "A learned potential (a NEP) cooled 6 melts of about 100 atoms (starting temperature 1200 K) at 0.7 K/ps, under 0.3 GPa, and another, PET-MAD, annealed them. VASP, in r²SCAN+rVV10 without spin, then relaxed each glass's atoms and volume at 0 K. The melts were cooled under a load, which was chosen to bring six trial glasses near their measured densities. So fast a quench leaves more disorder than a real glass has, and the composition may really crystallise or unmix.", "cell": "Number 2 of 6. One cell's values scatter about the glass's.", "atoms_in_the_cell": {"Ge": 15, "S": 70, "Te": 15}, "structure": {"method": "A learned potential's quench, last relaxed in r²SCAN+rVV10 by our DFT code.", "cubic_cell_side_angstrom": 14.135, "positions_angstrom": {"Ge": [[8.85, 0.39, 13.12], [10.22, 3.32, 0.46], [8.21, 8.78, 2.23], [5.97, 11.36, 3.06], [4.77, 9.62, 5.76], [11.67, 0.31, 1.1], [6.77, 7.69, 10.98], [4.35, 7.38, 13.41], [7.01, 7.85, 7.57], [9.85, 6.0, 7.86], [7.17, 0.38, 9.73], [9.01, 5.91, 0.5], [6.04, 6.04, 2.07], [3.25, 1.56, 0.02], [5.54, 13.49, 12.57]], "S": [[5.24, 7.49, 6.26], [13.42, 5.79, 2.23], [0.59, 6.28, 0.69], [13.2, 6.22, 11.71], [9.5, 1.08, 7.5], [12.09, 0.15, 5.61], [3.32, 9.57, 4.06], [2.83, 12.14, 6.72], [2.32, 2.38, 10.13], [13.75, 13.65, 1.63], [10.99, 1.44, 8.8], [1.6, 3.22, 2.15], [6.28, 9.07, 9.28], [8.98, 11.07, 10.11], [6.68, 13.41, 2.76], [6.58, 10.05, 1.38], [4.23, 5.61, 11.99], [10.16, 4.91, 13.02], [8.88, 9.84, 11.79], [10.03, 4.81, 6.0], [9.01, 7.87, 11.19], [7.45, 7.1, 3.46], [7.64, 5.82, 8.24], [13.46, 9.73, 12.23], [1.18, 0.91, 13.48], [10.25, 8.21, 7.75], [1.22, 3.86, 5.38], [9.43, 8.06, 0.5], [4.17, 7.14, 1.49], [12.19, 10.6, 1.04], [7.45, 12.87, 13.55], [7.23, 2.1, 4.65], [6.02, 5.56, 10.95], [10.86, 13.54, 13.34], [13.61, 14.1, 10.69], [3.01, 3.68, 0.72], [10.95, 5.1, 9.48], [10.22, 11.05, 1.45], [8.53, 1.43, 11.16], [3.96, 10.61, 7.6], [12.67, 8.98, 13.94], [4.95, 1.52, 12.72], [13.95, 13.72, 4.89], [8.29, 13.6, 8.02], [5.76, 12.94, 10.41], [1.69, 7.36, 6.52], [2.34, 8.35, 13.0], [3.71, 11.4, 3.17], [4.13, 12.08, 13.54], [9.72, 4.64, 2.22], [5.16, 4.26, 3.14], [9.69, 10.14, 3.25], [12.22, 2.43, 0.56], [12.26, 9.13, 10.61], [10.25, 0.11, 2.76], [10.65, 12.21, 10.35], [6.87, 5.44, 0.11], [8.74, 8.77, 6.46], [3.32, 0.19, 1.78], [6.2, 3.83, 4.9], [1.45, 3.64, 7.37], [13.56, 12.48, 3.31], [12.35, 7.44, 2.83], [2.67, 10.95, 10.33], [8.43, 2.0, 0.44], [13.6, 8.76, 3.86], [0.07, 5.15, 13.17], [5.91, 8.77, 12.71], [6.62, 10.67, 5.09], [6.06, 2.25, 9.17]], "Te": [[12.42, 4.51, 5.72], [2.73, 13.96, 8.31], [13.17, 0.3, 8.32], [5.69, 0.16, 4.91], [11.2, 1.87, 4.16], [13.55, 8.33, 6.21], [2.98, 1.74, 3.63], [13.21, 4.14, 8.46], [2.24, 6.05, 4.67], [2.64, 8.47, 10.65], [12.48, 11.06, 9.22], [0.46, 6.41, 9.7], [4.51, 1.77, 7.4], [0.49, 2.12, 11.43], [2.12, 12.24, 12.2]]}}, "density": {"method": "The volume that VASP's r²SCAN+rVV10 gave after the learned potential's quench.", "known_error": "It was about 4% under the measured density in 32 chalcogenide glasses and films.", "g_per_cm3": 3.09}, "thermal_conductivity": {"method": "Calculated by the harmonic theory of Allen and Feldman, in r²SCAN+rVV10 without spin, by our plane-wave PAW DFT code. That relaxed the cell's atoms again at its volume, to 0.003 eV/Å, and found its force constants by perturbation theory, at 300 eV and Γ. They were interpolated to 4×4×4 wavevectors, with the long-ranged forces of the Born charges. A mode's diffusivity sums its couplings to the others by the heat flux, and we gave that sum's delta function a Gaussian's standard deviation of 0.54 meV, which is four spacings of the lower half of the modes. The modes have Bose–Einstein statistics, and the structure is frozen at every temperature. Anharmonicity, the long free paths of sound waves, any electrons' heat and a film's interfaces are left out.", "known_error": "It usually reads low, and it failed its check on changes. For about 35 chalcogenide glasses and films at room temperature, it gave a median of about 0.75 of the measured value, and 0.6 to 1.15 for eight in ten. Most bulk selenides read about 0.7, as did Ge₂Sb₂Te₅, the best-measured film, while one laboratory's films and two Te-rich glasses mostly read high. It followed the changes among bulk Ge–Ga–Se glasses, but among like tellurides it did worse than assuming none. Other temperatures are unchecked, and many such glasses soften or crystallise below 600 K.", "at_300_k_w_per_m_k": 0.155, "along_x_y_and_z_at_300_k_w_per_m_k": [0.141, 0.151, 0.173], "by_temperature_w_per_m_k": {"100 K": 0.134, "150 K": 0.145, "200 K": 0.15, "250 K": 0.153, "300 K": 0.155, "400 K": 0.157, "500 K": 0.158, "600 K": 0.158}}, "dielectric_response": {"method": "Perturbation theory in r²SCAN+rVV10 by our DFT code, on one shifted k-point, with the ions' part from the harmonic modes at Γ. One soft mode can dominate that part in a cell.", "known_error": "These weren't checked against measurements, and defect levels in a quenched cell's gap can inflate them. In 99 chalcogenide cells the electronic constant was a median 6% above that of a method in VASP, and the static one 9%.", "electronic_dielectric_constant": 6.36, "static_dielectric_constant": 9.13, "mean_born_charges_e": {"Ge": 2.64, "S": -0.8, "Te": 1.08}}, "run_times": ["r²SCAN+rVV10 relaxation, perturbation theory with a field and Allen–Feldman sums in our DFT code (100 atoms): 576 s on 16 vCPUs (AMD EPYC)."]}